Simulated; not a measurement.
{"formula": "Ag2ZnMnO4", "space_group": "P2/m", "property": "electronic permittivity and Born charges", "method": {"name": "HSE06 perturbation theory, with the ions held, on the structure from r²SCAN+U (U = 1.7 eV on Mn), in its magnetic order", "program": "dft", "known_error": "In our tests of HSE06 on 15 magnetic insulators, beside four in which it gave no value or didn't finish, the electronic permittivity was typically 6% from the measured one, and no crystal's mean error was much over 10%, except in two compounds of Eu, whose values were 20 and 51% too high."}, "notes": ["The indices and the reflectance, at normal incidence, hold well below the gap and above the vibrations, and the polarisability is by Clausius and Mossotti's relation. A single permittivity is a mean over directions, and the single index and the reflectance follow from the mean electronic permittivity. The principal indices are listed lowest first, and the birefringence is their spread.", "Tensors have x along a and y in the plane of a and b, and a Born tensor is that of the atom at its site's listed position, with a row for each direction of the field. An element's sites are numbered in the structure's order.", "The structure's stability wasn't tested in HSE06.", "The remaining notes are on the crystal's structure and ground state.", "In our tests on oxides, the gap in r²SCAN with a U missed measured ones by 0.5 eV on average, and was about as often too wide as too narrow.", "r²SCAN+U can choose the wrong magnetic order, or give one to a crystal that really has none."], "caution": "Some of these results are doubtful; see the notes after them.", "structure": {"cell": {"a": 5.283, "b": 2.961, "c": 6.43, "beta": 106.79}, "sites": [["Ag", "1a", 0, 0, 0], ["Ag", "1e", 0.5, 0.5, 0], ["Zn", "1f", 0, 0.5, 0.5], ["Mn", "1g", 0.5, 0, 0.5], ["O", "2m", 0.136, 0, 0.3385], ["O", "2n", 0.4173, 0.5, 0.6634]], "relaxed_in": "r²SCAN+U (U = 1.7 eV on Mn)", "starting_structure": "a calculated one, made by putting other elements into a structure from the Materials Project or the Crystallography Open Database and relaxing it with the learned potential PET-OMat"}, "values": {"electronic_permittivity": 6.68, "refractive_index": 2.58, "principal_refractive_indices": [2.463, 2.602, 2.683], "birefringence": 0.22, "reflectance_below_the_gap": 0.195, "electronic_polarisability_Å3_per_formula_unit": 15.0, "electronic_permittivity_tensor": [[6.58, 0, 0.31], [0, 7.2, 0], [0.31, 0, 6.25]], "born_charges_e": [{"site": "Ag1", "mean": 1.07, "tensor": [[0.47, 0, 0.42], [0, 0.7, 0], [0.16, 0, 2.05]]}, {"site": "Ag2", "mean": 1.19, "tensor": [[0.94, 0, -0.16], [0, 0.71, 0], [-0.24, 0, 1.92]]}, {"site": "Zn", "mean": 2.31, "tensor": [[3.26, 0, -0.61], [0, 2.31, 0], [-0.28, 0, 1.36]]}, {"site": "Mn", "mean": 4.22, "tensor": [[3.91, 0, 0.86], [0, 5.97, 0], [1.05, 0, 2.77]]}, {"site": "O1", "mean": -2.17, "tensor": [[-2.78, 0, -0.56], [0, -1.57, 0], [-0.82, 0, -2.16]]}, {"site": "O2", "mean": -2.23, "tensor": [[-1.51, 0, 0.3], [0, -3.28, 0], [0.47, 0, -1.89]]}]}, "ground_state": {"method": "r²SCAN+U", "program": "dft", "energy_above_hull_meV_per_atom": 0, "magnetic_order": "antiferromagnetic"}, "notes_on_the_results": {"notes": ["Where the gap without exact exchange is narrow or closed, as it is here, HSE06's electronic permittivity can be far off."]}, "run_times": {"this_property": ["HSE06 single point (16 atoms, 42 k-points, spin-polarised): 41 s on 16 vCPUs (AMD EPYC).", "HSE06 DFPT permittivity and Born charges with their ground state (16 atoms, 42 k-points, further k-points of its own for the field's response, spin-polarised): 12 min on 32 vCPUs (Intel Xeon).", "Together these used 6.8 vCPU-hours."]}}